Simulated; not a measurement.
{"formula": "Tb4N2Se3", "space_group": "C2/m", "property": "Bader charges", "method": {"name": "r²SCAN, with Bader's analysis of the density", "program": "our DFT code", "known_error": "In our tests on ten compounds of lanthanides with 4f in the core, our DFT code's charge on the lanthanide was 0.03 to 0.08 e higher than VASP's, and no other element's differed by more."}, "notes": ["Sites are numbered by element in the order of the structure's list, and are given only where an element's atoms differ by 0.05 e or more.", "A Bader charge is not an oxidation state: in a salt it's usually smaller, and in an alloy it also counts how the atoms share the space.", "Our own script averages the atoms' charges, and gives any maximum of the density on a bond between two like atoms of a non-metal or metalloid to those atoms.", "The remaining notes are on the crystal's structure and ground state.", "Tb is calculated as trivalent, with its 4f electrons held in the core, so their moment and levels are left out. Its PAW file is pslibrary's, regenerated with an added f projector that was set by agreement with VASP.", "The gap in r²SCAN is typically 20 to 30% too narrow, by our tests."], "caution": "The crystal's structure or ground state is in some doubt; see the notes after the results.", "structure": {"cell": {"a": 13.35, "b": 3.936, "c": 10.29, "beta": 129.61}, "sites": [["Tb", "4i", 0.2433, 0, 0.3596], ["Tb", "4i", 0.4422, 0, 0.1516], ["N", "4i", 0.352, 0, 0.6378], ["Se", "2a", 0, 0, 0], ["Se", "4i", 0.166, 0, 0.7721]], "relaxed_in": "r²SCAN", "starting_structure": "a measured one from the Crystallography Open Database"}, "values": {"mean_charges_e": {"Tb": 1.9, "N": -1.78, "Se": -1.35}, "charges_of_unlike_sites_e": {"Tb1": 1.93, "Tb2": 1.87}, "mean_basin_volumes_Å3": {"Tb": 16.8, "N": 18.4, "Se": 34.7}}, "ground_state": {"method": "r²SCAN", "program": "our DFT code", "energy_above_hull_meV_per_atom": 0, "magnetic_order_without_4f_moments": "none"}, "notes_on_the_results": {"notes": ["The remaining notes are on the crystal's structure and ground state.", "Learned potentials relaxed some other structures of this formula and put them higher, and DFT didn't calculate them, so one may still be lower."]}, "run_times": {"this_property": ["Our DFT code, r²SCAN single point with Bader charges (9 atoms, 180 k-points): 25 s on 4 vCPUs (AMD EPYC)."]}}